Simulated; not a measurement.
{"formula": "C8H22I6N2Sn2", "space_group": "C2/c", "property": "spin–orbit splittings at the band edges", "method": {"name": "r²SCAN with spin–orbit coupling", "program": "dft", "known_error": "In our tests on 11 semiconductors with no atom heavier than tellurium, r²SCAN's split-off energies were typically 5% under the measured ones (in Carrier and Wei, arXiv:cond-mat/0403409), while its gaps are usually too narrow, and its spin splittings have had only one test against measurement (Sakano et al., arXiv:1205.3005)."}, "notes": ["The bands, and so the gap, were made self-consistent with spin–orbit coupling, with no atom moved.", "The crystal has an inversion, which with time reversal keeps every level twofold, so no band's spins are split.", "Coordinates of k are in the reciprocal axes of the conventional cell.", "The remaining notes are on the crystal's structure and ground state.", "The gap in r²SCAN+rVV10 is typically 20 to 30% too narrow, by our tests.", "With spin–orbit coupling a gap in r²SCAN+rVV10 is usually too narrow, so it needn't be nearer the real one than the gap without."], "caution": "The crystal's structure or ground state is in some doubt; see the notes after the results.", "structure": {"cell": {"a": 21.058, "b": 13.374, "c": 8.639, "beta": 109.21}, "sites": [["N", "8f", 0.1493, 0.2249, 0.185], ["H", "8f", 0.0274, 0.3974, 0.0497], ["H", "8f", 0.0501, 0.4392, 0.7094], ["H", "8f", 0.0501, 0.3336, 0.2375], ["H", "8f", 0.067, 0.4912, 0.3907], ["H", "8f", 0.1, 0.2075, 0.1694], ["H", "8f", 0.1261, 0.3172, 0.9782], ["H", "8f", 0.1426, 0.478, 0.136], ["H", "8f", 0.1646, 0.4118, 0.3204], ["H", "8f", 0.1691, 0.1676, 0.1349], ["H", "8f", 0.1744, 0.2266, 0.3093], ["H", "8f", 0.2087, 0.3302, 0.1189], ["Sn", "8f", 0.0982, 0.0835, 0.6298], ["C", "8f", 0.0374, 0.4914, 0.2598], ["C", "8f", 0.059, 0.4024, 0.1788], ["C", "8f", 0.1328, 0.4085, 0.1914], ["C", "8f", 0.1559, 0.3232, 0.1077], ["I", "4e", 0, 0.1148, 0.25], ["I", "4e", 0, 0.7911, 0.25], ["I", "8f", 0.1663, 0.2721, 0.6219], ["I", "8f", 0.2003, 0.0247, 0.9659]], "relaxed_in": "r²SCAN+rVV10", "starting_structure": "a measured one from the Crystallography Open Database"}, "values": {"r²SCAN_gap_without_the_coupling_eV": 2.63, "r²SCAN_gap_with_the_coupling_eV": 2.49, "valence_top_at": "near k = (1.12, 0.04, −0.37)", "conduction_bottom_at": "Γ", "valence_spin_splitting_meV": 0, "valence_spin_splitting_coefficient_α_eV_Å": 0, "conduction_spin_splitting_meV": 0, "conduction_spin_splitting_coefficient_α_eV_Å": 0}, "ground_state": {"method": "r²SCAN+rVV10", "program": "dft", "energy_above_hull_meV_per_atom": 34, "magnetic_order": "none"}, "notes_on_the_results": {"notes": ["Without the coupling, neither edge is a threefold level that lies clear of the other bands, so no split-off energy is given.", "The remaining notes are on the crystal's structure and ground state.", "The ground state's band edges weren't searched for again with spin–orbit coupling, so its gap with that may be too wide."]}, "run_times": {"this_property": ["r²SCAN single point, 2 runs (80 atoms): 9 s (9 k-points) and 21 s (36 k-points) on 16 vCPUs (AMD EPYC).", "r²SCAN single point with band energies, 2 runs (80 atoms, 9 k-points): 31 s (bands at 26 k-points) and 43 s (bands at 51 k-points) on 16 vCPUs (AMD EPYC).", "r²SCAN+SOC single point with band energies (80 atoms, 9 k-points, with a search for the band edges over many further k-points): 57 s on 16 vCPUs (AMD EPYC).", "Together these used 43 vCPU-minutes."]}}